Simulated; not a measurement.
{"material": "Cu(001) on Ti-ended Ti₂SnC(0001) (211 MAX structure)", "family": "metal films on conducting carbides and nitrides", "design": {"metal": "Cu(001)", "substrate": "Ti2SnC(0001):Ti"}, "interface": "Cu(001) on Ti-ended Ti₂SnC(0001) (211 MAX structure)", "metal_structure": "fcc", "model": "A clean film on a clean face, at 0 K. It is strained to a common cell with at least six of its atoms to a layer, and never to a smaller one or a multiple of that, even where the two lattices match, so it usually meets the face at many different sites. The work of adhesion is the work to part them, or twice the metal's surface energy if that is less. The contact angle follows from it by the Young–Dupré equation.", "method": "r²SCAN+rVV10 with PAW at 450 eV, in the DFT code. The learned potential PET-MAD searched for the face's reconstruction and the film's placing, and DFT relaxed the lowest that it found, with the ceramic's lower half held and the film's outer layers rigid. There is no dipole correction. Each material's crystal and surface energy, and an insulator's band edges, were calculated once beforehand, and aren't among this design's timed runs.", "check_against_measurements": {"summary": "The work of adhesion was compared with published wetting, mostly read at second hand (Samsonov 1980, Xiao 1996, Nicholas 1998, Frage 2002, and others). Nearly all is of liquid drops, whose works were divided by 0.78, the median ratio of the liquids' measured tensions to the calculated surface energies. Only six pairs on these crystals were scored, too few for a verdict. Changes between Ag, Cu, Co and Ni on TiN were 0.89 J/m² off, against 1.68 for predicting none. The one change of substrate was 2.7 J/m² off, against a single doubtful angle for Co on ZrN, so the least change is supported only for a change of metal. On TiN and TiC, Ag, Cu, Co and Sn came out 0.5 to 1.2 J/m² too high. Pairs that reacted in the laboratory or were disputed were left out, though some are allowed here, such as Co on TiC. The angle was not scored, and the height is unchecked. Those six are all on the rock salt structure. Two that were found later, Cu on Mo₂C and Ag on Ti₂SnC, were missed by 0.1 and 0.2 J/m². The second was calculated to wet fully, so its value is just twice silver's surface energy. The other structures are unchecked, as are films of Sb, Bi and compounds.", "properties": {"work of adhesion": {"bar": "missed, with an error in a change of 1.30 J/m² where at most 0.45 was allowed, on 4 independent changes where 8 were needed", "least_change_taken_as_resolved": "1.5 J/m²"}}}, "warnings": ["This face's ending names its highest atoms, or an ionic crystal's highest cation, which needn't make up its whole outer plane."], "caution": "Some of these results are doubtful; see the notes after them.", "work_of_adhesion_J_per_m2": 4.04, "work_to_part_J_per_m2": 4.12, "work_to_part_before_sides_relax_J_per_m2": 4.24, "work_to_part_by_PET_MAD_J_per_m2": 3.66, "given_back_as_sides_relax_J_per_m2": {"film": 0.09, "ceramic": 0.03}, "contact_angle_degrees": 0, "metal_surface_energy_J_per_m2": 2.02, "ceramic_surface_energy_mean_of_both_faces_J_per_m2": 2.21, "first_layer_above_highest_ceramic_atom_angstrom": 2.25, "first_layer_to_nearest_ceramic_atom": {"Cu–Ti": {"least_angstrom": 2.47, "mean_angstrom": 2.59, "film_atoms": 15, "film_atoms_near_the_least": 15, "near_means_within_angstrom": 0.35}, "Cu–C": {"least_angstrom": 3.34, "mean_angstrom": 3.57, "film_atoms": 15, "film_atoms_near_the_least": 13, "near_means_within_angstrom": 0.35}, "Cu–Sn": {"least_angstrom": 6.9, "mean_angstrom": 6.93, "film_atoms": 15, "film_atoms_near_the_least": 15, "near_means_within_angstrom": 0.35}}, "in_the_top_angstrom_of_a_cell_of_the_bare_face": "1 Ti", "area_angstrom2": 86.3, "film_principal_strains": [-0.0291, -0.0657], "angle_as_laid_between_film_shortest_in_plane_bond_and_face_shortest_repeat_degrees": 4.3, "k_mesh": [5, 2, 1], "crystals": ["Ti₂SnC is indexed in P63/mmc, with a = 3.156 Å, c = 13.692 Å, as DFT relaxed it. It started from the Materials Project's entry mp-3871, which PET-MAD relaxed first."], "structure_relaxed_by_PET_MAD": {"cell_angstrom": [[4.734, 2.733, 0.0], [-7.89, 13.666, 0.0], [0.0, 0.0, 30.511]], "elements": ["Ti", "Ti", "Ti", "Ti", "Ti", "Ti", "Ti", "Ti", "Ti", "Ti", "C", "C", "C", "C", "C", "C", "C", "C", "C", "C", "Ti", "Ti", "Ti", "Ti", "Ti", "Ti", "Ti", "Ti", "Ti", "Ti", "Sn", "Sn", "Sn", "Sn", "Sn", "Sn", "Sn", "Sn", "Sn", "Sn", "Ti", "Ti", "Ti", "Ti", "Ti", "Ti", "Ti", "Ti", "Ti", "Ti", "C", "C", "C", "C", "C", "C", "C", "C", "C", "C", "Ti", "Ti", "Ti", "Ti", "Ti", "Ti", "Ti", "Ti", "Ti", "Ti", "Sn", "Sn", "Sn", "Sn", "Sn", "Sn", "Sn", "Sn", "Sn", "Sn", "Cu", "Cu", "Cu", "Cu", "Cu", "Cu", "Cu", "Cu", "Cu", "Cu", "Cu", "Cu", "Cu", "Cu", "Cu", "Cu", "Cu", "Cu", "Cu", "Cu", "Cu", "Cu", "Cu", "Cu", "Cu", "Cu", "Cu", "Cu", "Cu", "Cu", "Cu", "Cu", "Cu", "Cu", "Cu", "Cu", "Cu", "Cu", "Cu", "Cu", "Cu", "Cu", "Cu", "Cu", "Cu", "Cu", "Cu", "Cu", "Cu", "Cu", "Cu", "Cu", "Cu", "Cu", "Cu", "Cu", "Cu", "Cu", "Cu", "Cu"], "positions_angstrom": [[-1.491, 11.83, 17.142], [-4.703, 11.792, 17.15], [0.014, 9.06, 17.105], [-3.094, 9.104, 17.11], [1.572, 6.436, 17.102], [-1.564, 6.383, 17.122], [3.087, 3.671, 17.139], [-0.069, 3.653, 17.108], [-3.165, 14.581, 17.159], [-6.336, 14.643, 17.147], [-6.303, 10.933, 16.047], [-4.741, 13.667, 16.076], [-4.683, 8.182, 16.013], [-3.109, 10.933, 16.031], [-3.139, 5.479, 15.968], [-1.555, 8.189, 15.974], [-1.611, 2.738, 15.989], [0.001, 5.473, 15.996], [-7.911, 13.678, 16.064], [1.54, 2.752, 16.005], [-4.708, 10.028, 14.916], [-3.145, 12.76, 14.939], [-3.137, 7.292, 14.875], [-1.546, 10.034, 14.894], [-1.576, 4.563, 14.869], [0.009, 7.287, 14.866], [-0.024, 1.813, 14.901], [1.559, 4.56, 14.883], [-6.311, 12.762, 14.947], [-4.741, 15.488, 14.926], [-1.571, 11.85, 12.56], [-4.729, 11.846, 12.568], [0.007, 9.111, 12.539], [-3.148, 9.116, 12.548], [1.581, 6.37, 12.537], [-1.572, 6.374, 12.535], [3.155, 3.629, 12.553], [-0.0, 3.631, 12.543], [-3.152, 14.573, 12.57], [1.581, 0.9, 12.565], [-4.734, 10.022, 10.214], [-3.156, 12.755, 10.214], [-3.156, 7.289, 10.214], [-1.578, 10.022, 10.214], [-1.578, 4.556, 10.214], [0.0, 7.289, 10.214], [0.0, 1.822, 10.214], [1.578, 4.556, 10.214], [-6.312, 12.755, 10.214], [3.156, 1.822, 10.214], [-1.578, 13.666, 9.098], [-4.734, 13.666, 9.098], [-0.0, 10.933, 9.098], [-3.156, 10.933, 9.098], [1.578, 8.2, 9.098], [-1.578, 8.2, 9.098], [3.156, 5.467, 9.098], [-0.0, 5.467, 9.098], [4.734, 2.733, 9.098], [1.578, 2.733, 9.098], [-1.578, 11.844, 7.999], [-4.734, 11.844, 7.999], [0.0, 9.111, 7.999], [-3.156, 9.111, 7.999], [1.578, 6.378, 7.999], [-1.578, 6.378, 7.999], [3.156, 3.644, 7.999], [0.0, 3.644, 7.999], [-3.156, 14.578, 7.999], [1.578, 0.911, 7.999], [-4.729, 10.019, 5.5], [-3.151, 12.752, 5.5], [-3.151, 7.286, 5.5], [-1.573, 10.019, 5.5], [-1.573, 4.552, 5.5], [0.005, 7.286, 5.5], [0.005, 1.819, 5.5], [1.583, 4.552, 5.5], [-6.307, 12.752, 5.5], [-4.729, 15.486, 5.5], [-3.628, 17.95, 19.363], [-5.07, 15.84, 19.349], [-1.766, 16.541, 19.513], [-5.678, 19.139, 19.385], [-2.26, 19.922, 19.438], [-6.388, 22.479, 19.325], [-7.762, 20.467, 19.318], [-4.376, 21.158, 19.316], [-8.464, 23.784, 19.375], [-5.043, 24.498, 19.33], [-9.077, 27.058, 19.364], [-10.506, 24.977, 19.402], [-7.145, 25.75, 19.452], [-11.013, 28.297, 19.654], [-7.634, 29.105, 19.497], [-2.053, 18.298, 21.333], [-3.44, 16.312, 21.369], [-4.82, 14.282, 21.392], [-4.05, 19.576, 21.301], [-5.41, 17.566, 21.332], [-4.704, 22.828, 21.286], [-6.068, 20.832, 21.275], [-7.429, 18.843, 21.275], [-6.715, 24.083, 21.28], [-8.075, 22.094, 21.28], [-7.356, 27.362, 21.344], [-8.732, 25.355, 21.338], [-10.091, 23.348, 21.306], [-9.32, 28.643, 21.395], [-10.703, 26.617, 21.372], [-3.756, 17.91, 23.231], [-5.124, 15.906, 23.231], [-1.758, 16.634, 23.231], [-5.755, 19.186, 23.231], [-2.389, 19.914, 23.231], [-6.387, 22.465, 23.231], [-7.754, 20.461, 23.231], [-4.388, 21.19, 23.231], [-8.386, 23.741, 23.231], [-5.019, 24.47, 23.231], [-9.017, 27.021, 23.231], [-10.384, 25.016, 23.231], [-7.018, 25.745, 23.231], [-11.016, 28.296, 23.231], [-7.649, 29.025, 23.231], [-2.073, 18.274, 25.011], [-3.441, 16.27, 25.011], [-4.808, 14.266, 25.011], [-4.072, 19.55, 25.011], [-5.44, 17.546, 25.011], [-4.703, 22.83, 25.011], [-6.071, 20.825, 25.011], [-7.439, 18.821, 25.011], [-6.702, 24.105, 25.011], [-8.07, 22.101, 25.011], [-7.333, 27.385, 25.011], [-8.701, 25.381, 25.011], [-10.069, 23.376, 25.011], [-9.332, 28.661, 25.011], [-10.7, 26.656, 25.011]]}, "structure_relaxed_by_DFT": {"cell_angstrom": [[4.734, 2.733, 0.0], [-7.89, 13.666, 0.0], [0.0, 0.0, 30.511]], "elements": ["Ti", "Ti", "Ti", "Ti", "Ti", "Ti", "Ti", "Ti", "Ti", "Ti", "C", "C", "C", "C", "C", "C", "C", "C", "C", "C", "Ti", "Ti", "Ti", "Ti", "Ti", "Ti", "Ti", "Ti", "Ti", "Ti", "Sn", "Sn", "Sn", "Sn", "Sn", "Sn", "Sn", "Sn", "Sn", "Sn", "Ti", "Ti", "Ti", "Ti", "Ti", "Ti", "Ti", "Ti", "Ti", "Ti", "C", "C", "C", "C", "C", "C", "C", "C", "C", "C", "Ti", "Ti", "Ti", "Ti", "Ti", "Ti", "Ti", "Ti", "Ti", "Ti", "Sn", "Sn", "Sn", "Sn", "Sn", "Sn", "Sn", "Sn", "Sn", "Sn", "Cu", "Cu", "Cu", "Cu", "Cu", "Cu", "Cu", "Cu", "Cu", "Cu", "Cu", "Cu", "Cu", "Cu", "Cu", "Cu", "Cu", "Cu", "Cu", "Cu", "Cu", "Cu", "Cu", "Cu", "Cu", "Cu", "Cu", "Cu", "Cu", "Cu", "Cu", "Cu", "Cu", "Cu", "Cu", "Cu", "Cu", "Cu", "Cu", "Cu", "Cu", "Cu", "Cu", "Cu", "Cu", "Cu", "Cu", "Cu", "Cu", "Cu", "Cu", "Cu", "Cu", "Cu", "Cu", "Cu", "Cu", "Cu", "Cu", "Cu"], "positions_angstrom": [[-1.517, 11.834, 17.094], [-4.72, 11.794, 17.096], [-0.002, 9.054, 17.082], [-3.116, 9.106, 17.074], [1.573, 6.427, 17.077], [-1.565, 6.373, 17.088], [3.11, 3.656, 17.094], [-0.063, 3.646, 17.076], [-3.176, 14.586, 17.098], [-6.321, 14.64, 17.101], [-6.316, 10.933, 15.997], [-4.744, 13.663, 16.015], [-4.706, 8.18, 15.984], [-3.129, 10.932, 15.988], [-3.15, 5.475, 15.945], [-1.571, 8.187, 15.948], [-1.608, 2.736, 15.957], [-0.002, 5.47, 15.963], [-7.903, 13.679, 16.006], [1.547, 2.753, 15.964], [-4.72, 10.02, 14.874], [-3.152, 12.754, 14.894], [-3.152, 7.288, 14.856], [-1.561, 10.027, 14.865], [-1.584, 4.563, 14.844], [-0.001, 7.285, 14.843], [-0.021, 1.818, 14.867], [1.557, 4.563, 14.859], [-6.314, 12.762, 14.9], [-4.741, 15.489, 14.88], [-1.579, 11.851, 12.539], [-4.737, 11.849, 12.545], [-0.001, 9.113, 12.526], [-3.155, 9.117, 12.533], [1.577, 6.376, 12.523], [-1.579, 6.378, 12.521], [3.15, 3.639, 12.534], [-0.004, 3.639, 12.528], [-3.158, 14.58, 12.547], [1.576, 0.91, 12.542], [-4.734, 10.022, 10.214], [-3.156, 12.755, 10.214], [-3.156, 7.289, 10.214], [-1.578, 10.022, 10.214], [-1.578, 4.556, 10.214], [0.0, 7.289, 10.214], [0.0, 1.822, 10.214], [1.578, 4.556, 10.214], [-6.312, 12.755, 10.214], [3.156, 1.822, 10.214], [-1.578, 13.666, 9.098], [-4.734, 13.666, 9.098], [-0.0, 10.933, 9.098], [-3.156, 10.933, 9.098], [1.578, 8.2, 9.098], [-1.578, 8.2, 9.098], [3.156, 5.467, 9.098], [-0.0, 5.467, 9.098], [4.734, 2.733, 9.098], [1.578, 2.733, 9.098], [-1.578, 11.844, 7.999], [-4.734, 11.844, 7.999], [0.0, 9.111, 7.999], [-3.156, 9.111, 7.999], [1.578, 6.378, 7.999], [-1.578, 6.378, 7.999], [3.156, 3.644, 7.999], [0.0, 3.644, 7.999], [-3.156, 14.578, 7.999], [1.578, 0.911, 7.999], [-4.729, 10.019, 5.5], [-3.151, 12.752, 5.5], [-3.151, 7.286, 5.5], [-1.573, 10.019, 5.5], [-1.573, 4.552, 5.5], [0.005, 7.286, 5.5], [0.005, 1.819, 5.5], [1.583, 4.552, 5.5], [-6.307, 12.752, 5.5], [-4.729, 15.486, 5.5], [-3.643, 17.95, 19.319], [-5.074, 15.841, 19.294], [-1.766, 16.551, 19.456], [-5.691, 19.141, 19.35], [-2.267, 19.92, 19.388], [-6.39, 22.475, 19.281], [-7.766, 20.47, 19.272], [-4.372, 21.156, 19.27], [-8.457, 23.784, 19.343], [-5.051, 24.498, 19.271], [-9.056, 27.056, 19.3], [-10.494, 24.983, 19.348], [-7.134, 25.749, 19.405], [-11.0, 28.3, 19.566], [-7.631, 29.113, 19.424], [-2.051, 18.292, 21.283], [-3.441, 16.303, 21.311], [-4.812, 14.28, 21.332], [-4.052, 19.567, 21.259], [-5.411, 17.558, 21.282], [-4.704, 22.83, 21.237], [-6.065, 20.834, 21.231], [-7.431, 18.839, 21.231], [-6.713, 24.086, 21.238], [-8.078, 22.092, 21.236], [-7.354, 27.372, 21.292], [-8.728, 25.368, 21.29], [-10.088, 23.357, 21.262], [-9.319, 28.647, 21.335], [-10.7, 26.628, 21.312], [-3.756, 17.91, 23.174], [-5.124, 15.906, 23.174], [-1.757, 16.634, 23.174], [-5.755, 19.186, 23.174], [-2.388, 19.914, 23.174], [-6.386, 22.465, 23.174], [-7.754, 20.461, 23.174], [-4.387, 21.19, 23.174], [-8.385, 23.741, 23.174], [-5.018, 24.47, 23.174], [-9.016, 27.021, 23.174], [-10.384, 25.016, 23.174], [-7.017, 25.745, 23.174], [-11.015, 28.296, 23.174], [-7.649, 29.025, 23.174], [-2.073, 18.274, 24.954], [-3.44, 16.27, 24.954], [-4.808, 14.266, 24.954], [-4.072, 19.55, 24.954], [-5.439, 17.546, 24.954], [-4.703, 22.83, 24.954], [-6.07, 20.825, 24.954], [-7.438, 18.821, 24.954], [-6.702, 24.105, 24.954], [-8.069, 22.101, 24.954], [-7.333, 27.385, 24.954], [-8.701, 25.381, 24.954], [-10.068, 23.376, 24.954], [-9.332, 28.661, 24.954], [-10.7, 26.656, 24.954]]}, "work_of_adhesion_is_capped": "The calculated work to part is larger than the metal's own work of cohesion, so the work of adhesion is the latter. The work to part is the interface's, and a margin of under about 0.1 J/m² doesn't settle which would break first.", "notes_on_the_results": {"known_limit": "The work to part is the strained film's, while the metal's surface energy is the unstrained one. The contact angle, the cap on the work of adhesion and any interface energy therefore mix the two, and may be biased where the strain changes the film's area by over 5%, as it does in this cell. The size of that bias wasn't calculated. "}, "run_times": ["search of a film's placings with PET-MAD (140 atoms): 79 s on 16 vCPUs (AMD EPYC).", "r²SCAN+rVV10 relaxation of a slab, 5 runs (60 to 140 atoms): 67 to 549 s each on 16 vCPUs (AMD EPYC)."]}